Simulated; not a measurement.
{"formula": "SrYNi10", "space_group": "Pmmm", "property": "Bader charges", "method": {"name": "r²SCAN, with Bader's analysis of the density", "program": "our DFT code", "known_error": "In our tests on over 100 crystals, our DFT code's and VASP's mean charges of an element differed by 0.01 e in the median, and by about 0.3 e at most, in perchlorates, where our DFT code's match a calculation with all the electrons."}, "notes": ["A Bader charge is not an oxidation state: in a salt it's usually smaller, and in an alloy it also counts how the atoms share the space.", "Our own script averages the atoms' charges, and gives any maximum of the density on a bond between two like atoms of a non-metal or metalloid to those atoms.", "Electrons between the atoms, as in an electride, count as an atom's unless the density has a maximum there.", "The remaining notes are on the crystal's structure and ground state.", "r²SCAN can give a metal moments that are too large, or that the real one lacks, and can choose the wrong order."], "structure": {"cell": {"a": 3.903, "b": 4.928, "c": 8.542}, "sites": [["Sr", "1a", 0, 0, 0], ["Y", "1g", 0, 0.5, 0.5], ["Ni", "1d", 0.5, 0, 0.5], ["Ni", "1f", 0.5, 0.5, 0], ["Ni", "2q", 0, 0, 0.3396], ["Ni", "2r", 0, 0.5, 0.1744], ["Ni", "4v", 0.5, 0.255, 0.258]], "relaxed_in": "r²SCAN", "starting_structure": "a calculated one, made by putting other elements into a structure from the Materials Project or the Crystallography Open Database and relaxing it with the learned potential PET-OMat"}, "values": {"mean_charges_e": {"Sr": 1.29, "Y": 1.74, "Ni": -0.3}, "mean_basin_volumes_Å3": {"Sr": 16.0, "Y": 14.0, "Ni": 13.4}}, "ground_state": {"method": "r²SCAN", "program": "our DFT code", "energy_above_hull_meV_per_atom": 21, "magnetic_order": "ferromagnetic"}, "run_times": {"this_property": ["Our DFT code, r²SCAN single point with Bader charges (12 atoms, 504 k-points, spin-polarised): 56 s on 16 vCPUs (AMD EPYC)."]}}